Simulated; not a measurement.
{"formula": "MgTi2Co2Ir2Al", "space_group": "P-4m2", "property": "Bader charges", "method": {"name": "r²SCAN, with Bader's analysis of the density", "program": "our DFT code", "known_error": "In our tests on over 100 crystals, our DFT code's and VASP's mean charges of an element differed by 0.01 e in the median, and by about 0.3 e at most, in perchlorates, where our DFT code's match a calculation with all the electrons."}, "notes": ["A Bader charge is not an oxidation state: in a salt it's usually smaller, and in an alloy it also counts how the atoms share the space.", "Our own script averages the atoms' charges, and gives any maximum of the density on a bond between two like atoms of a non-metal or metalloid to those atoms.", "Electrons between the atoms, as in an electride, count as an atom's unless the density has a maximum there.", "The values leave out spin–orbit coupling.", "The remaining notes are on the crystal's structure and ground state.", "r²SCAN puts the magnetic metals Cr, Fe and Co too low in energy beside many of their compounds, so one that has been made can seem unstable, most of all where that element is among its competing phases.", "r²SCAN can give a metal moments that are too large, or that the real one lacks, and can choose the wrong order."], "values": {"mean_charges_e": {"Mg": 1.59, "Ti": 1.49, "Co": -0.67, "Ir": -2.62, "Al": 1.99}, "mean_basin_volumes_Å3": {"Mg": 4.8, "Ti": 9.1, "Co": 15.0, "Ir": 25.7, "Al": 5.4}}, "structure": {"cell": {"a": 4.263, "c": 6.03}, "sites": [["Mg", "1a", 0, 0, 0], ["Ti", "1b", 0.5, 0.5, 0], ["Ti", "1d", 0, 0, 0.5], ["Co", "2g", 0, 0.5, 0.2555], ["Ir", "2g", 0, 0.5, 0.7438], ["Al", "1c", 0.5, 0.5, 0.5]], "relaxed_in": "r²SCAN", "starting_structure": "a calculated one from the Open Quantum Materials Database"}, "ground_state": {"method": "r²SCAN", "program": "our DFT code", "energy_above_hull_meV_per_atom": 17, "magnetic_order": "antiferromagnetic"}, "run_times": {"this_property": ["Our DFT code, r²SCAN single point with Bader charges (16 atoms, 400 k-points, spin-polarised): 2.1 min on 16 vCPUs (AMD EPYC)."]}}